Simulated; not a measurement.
{"formula": "YBiSe3", "space_group": "P2_1/m", "property": "lattice thermal conductivity", "of": {"temperature_K": 300}, "method": {"name": "the phonons' Boltzmann equation with three-phonon, four-phonon and isotope scattering, and wave-like tunnelling between branches, on forces from r²SCAN+rVV10", "program": "The DFT code, phono3py 4.13 and FourPhonon 1.3, with our own scripts for the force constants", "known_error": "In our test of r²SCAN near 300 K on 44 crystals that are bonded in three dimensions, it lay typically 13% above single crystals' measured values and 50% above polycrystals', and one in ten was off by a factor of 2."}, "notes": ["The crystal is taken as perfectly ordered, and any mixing of its elements on one kind of site, as in a solid solution, would usually lower the conductivity, and greatly if their masses differ widely.", "The conductivity is a mean over directions, for the perfect lattice as it is at 0 K, whether or not that survives to this temperature.", "The force constants were fitted to the forces in 142 randomly displaced supercells, with Born charges found by perturbation theory with r²SCAN.", "The strongest bonds set the cubic forces' share, which says little of a loosely held atom.", "The carriers' medians are weighted by the heat that each mode carries, and that of the free path needn't be the product of the other two. These medians follow whichever modes still carry the heat, so more scattering can raise them.", "The carriers' speed along a direction is only its part that way, and the figures that name no direction are of the mean.", "Branches are counted from the lowest at each wavevector.", "The phonons' mesh has 945 wavevectors, and a listed mode's share of the heat is that of all its equivalent wavevectors together. The modes nearest Γ also stand for the longer waves that the mesh misses, so their shares, and those of the lowest frequencies, depend on the mesh.", "Tunnelling between branches is in the conductivity, and is left out of the shares of the heat and of the medians.", "An element's sites are numbered in the order in which the structure lists them.", "Wavevectors q are in the reciprocal axes of the conventional cell.", "The vibrations are calculated without spin–orbit coupling, which can shift them with such heavy atoms.", "The remaining notes are on the crystal's structure and ground state.", "Without spin–orbit coupling, the gap in r²SCAN+rVV10 of a compound of Pb, Bi or Po can be far wider than the real one, as it is in PbTe and Bi₂Te₃.", "With spin–orbit coupling a gap in r²SCAN+rVV10 is usually too narrow, so it needn't be nearer the real one than the gap without."], "values": {"conductivity_W_per_m_K": 1.7, "conductivity_by_axis_W_per_m_K": {"a": 1.2, "b": 2.6, "c": 1.2}, "principal_conductivities_W_per_m_K": [0.97, 1.6, 2.6], "isotopically_pure_conductivity_W_per_m_K": 1.7, "conductivity_in_100_nm_grains_W_per_m_K": 1.2, "conductivity_by_axis_within_one_100_nm_grain_W_per_m_K": {"a": 0.77, "b": 1.9, "c": 0.72}, "frequency_below_which_heat_is_carried_in_100_nm_grains_cm-1": {"50%": 38, "90%": 129}, "percent_of_heat_by_the_lowest_three_branches_in_100_nm_grains": 53, "lattice_thermal_diffusivity_mm2_per_s": 1.3, "isochoric_heat_capacity_MJ_per_m3_K": 1.34, "heat_carriers": {"median_free_path_nm": 35, "median_speed_km_per_s": 1.5, "median_lifetime_ps": 23, "percent_of_heat_capacity_that_carries_half_the_heat": 0.79}, "heat_carriers_along_the_best_direction": {"median_speed_km_per_s": 1.2, "median_lifetime_ps": 12, "percent_of_heat_capacity_that_carries_half_the_heat": 1.6}, "heat_carriers_along_the_worst_direction": {"median_speed_km_per_s": 0.92, "median_lifetime_ps": 42, "percent_of_heat_capacity_that_carries_half_the_heat": 0.2}, "frequency_below_which_heat_is_carried_cm-1": {"50%": 24, "90%": 100}, "percent_of_heat_by_frequency_cm-1": {"0 to 20": 39, "20 to 40": 30, "40 to 60": 9, "60 to 80": 8, "80 to 100": 5, "100 to 120": 2, "120 to 140": 2, "140 to 160": 1, "over 160": 4}, "percent_of_heat_by_branch": {"1": 24, "2": 24, "3": 20, "4": 4, "5": 4, "6": 3, "7 to 30": 22}, "modes_that_carry_the_most_heat": [{"branch": 3, "at": "q = (0, 0, 1/7)", "equivalent_wavevectors": 2, "frequency_cm-1": 15, "speed_km_per_s": 3.4, "lifetime_ps": 94, "percent_of_heat": 3.1}, {"branch": 2, "at": "q = (0, 1/15, 1/7)", "equivalent_wavevectors": 4, "frequency_cm-1": 14, "speed_km_per_s": 1.9, "lifetime_ps": 120, "percent_of_heat": 2.6}, {"branch": 3, "at": "q = (1/9, 0, 0)", "equivalent_wavevectors": 2, "frequency_cm-1": 16, "speed_km_per_s": 2.9, "lifetime_ps": 80, "percent_of_heat": 2.4}, {"branch": 3, "at": "q = (0, 1/15, 0)", "equivalent_wavevectors": 2, "frequency_cm-1": 19, "speed_km_per_s": 3.4, "lifetime_ps": 52, "percent_of_heat": 2.3}, {"branch": 2, "at": "q = (1/9, 0, −1/7)", "equivalent_wavevectors": 2, "frequency_cm-1": 9, "speed_km_per_s": 1.7, "lifetime_ps": 220, "percent_of_heat": 2.1}, {"branch": 2, "at": "q = (1/9, 1/15, 0)", "equivalent_wavevectors": 4, "frequency_cm-1": 14, "speed_km_per_s": 1.7, "lifetime_ps": 110, "percent_of_heat": 2.0}, {"branch": 1, "at": "q = (0, 1/15, 1/7)", "equivalent_wavevectors": 4, "frequency_cm-1": 11, "speed_km_per_s": 1.6, "lifetime_ps": 120, "percent_of_heat": 1.7}, {"branch": 2, "at": "q = (1/9, 0, 0)", "equivalent_wavevectors": 2, "frequency_cm-1": 10, "speed_km_per_s": 1.9, "lifetime_ps": 120, "percent_of_heat": 1.6}], "heat_capacity_weighted_anharmonic_linewidth_percent_of_frequency": 2.3, "cubic_forces_at_classical_thermal_displacements_percent_of_harmonic": 20, "four_phonon_percent_of_heat_carrying_phonons_scattering": 8, "tunnelling_percent_of_conductivity": 7}, "structure": {"cell": {"a": 7.117, "b": 4.118, "c": 10.389, "beta": 100.81}, "sites": [["Y", "2e", 0.235, 0.25, 0.4784], ["Bi", "2e", 0.3505, 0.25, 0.8555], ["Se", "2e", 0.5559, 0.25, 0.3531], ["Se", "2e", 0.748, 0.25, -0.0154], ["Se", "2e", 0.9761, 0.25, 0.6638]], "relaxed_in": "r²SCAN+rVV10", "starting_structure": "a calculated one from the Alexandria database"}, "ground_state": {"method": "r²SCAN+rVV10", "program": "dft", "energy_above_hull_meV_per_atom": 36, "magnetic_order": "none"}, "notes_on_the_results": {"notes": ["The direction of the lowest principal value lies 38° from c.", "The conductivity would be 9% higher without four-phonon scattering, and 2% lower in the relaxation-time approximation.", "Our own correction for the longest sound waves, which phono3py's mesh samples poorly, gives 13% of the conductivity.", "The grains' walls are taken to scatter every phonon. The conductivity in grains includes 0.13 W/(m K) of tunnelling, which was calculated again with the walls' scattering added to the modes' widths. The values by axis within one grain include tunnelling.", "Tunnelling isn't calculated again for the mean values without four-phonon scattering and with one isotope of each element, but is held at 0.13 W/(m K).", "By the fitted force constants, the lowest optical mode at Γ is 38 cm⁻¹, moving the atoms mostly along b, with 42% of its kinetic energy on Bi, 34% on Se (21% on Se3) and 24% on Y; and the lowest mode of the waves that double the cell, at q = (0, 0, 1/2), is 19 cm⁻¹, with 49% of its kinetic energy on Se (18% on Se1 and 17% on Se3), 30% on Bi and 21% on Y. Under 40 cm⁻¹ the fit can be off by tens of cm⁻¹, and can hide a weak instability. A mode can be low because its atoms are heavy, so these shares needn't show which atom is held most loosely.", "A separate calculation of its harmonic spectrum, by frozen waves, found no imaginary mode at its own wavevectors."]}, "run_times": {"this_property": ["Drawing of randomly displaced supercells: 1 s on 4 vCPUs (AMD EPYC).", "r²SCAN+rVV10 single point, 146 runs: from 7 s (30 atoms, 8 k-points) to 58 s (50 atoms, 24 k-points) on 16 vCPUs, summing to 38 min.", "r²SCAN DFPT permittivity and Born charges with their ground state (10 atoms, 48 k-points, further k-points of its own for the field's response): 46 s on 16 vCPUs (AMD EPYC).", "phono3py and FourPhonon, phonon Boltzmann transport with three-phonon scattering and randomly sampled four-phonon processes, after a fit of force constants to given forces (10 atoms, 945 three-phonon q-points): 7.8 min on 16 vCPUs (AMD EPYC).", "Together these used 12 vCPU-hours."]}}